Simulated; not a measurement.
{"series": "Core levels of the products of the adsorption of H2Se on Ru(0001)", "what_changes": "how the surface is ended", "about": "These values are gathered from the members' own records, and the series may have further members that aren't given here. A pair of members is compared in the methods that have both. The methods disagree on it if two put it in opposite orders, each by more than any stated margin, and it's otherwise too close to tell if one is within that margin. Signs are counted likewise. A percentage is null where the mean size is within the margin. Agreement between methods doesn't show that they're right.", "quantities": [{"quantity": "Se 3d5/2 binding energy from the Fermi level, in eV", "methods_and_checks": ["Plane-wave PAW DFT in VASP 6.6.1, as the difference of total energies with and without a core hole, corrected on a surface for the hole's periodic images. Each functional takes the same structure, which r²SCAN+rVV10 in our DFT code relaxed, mostly from a learned potential's proposal. Each element's binding energies are tied to one measured line, so the functionals' agreement on their size shows little, and it's their changes between members that test them. The runs have a frozen core, and on our test molecules r²SCAN's 2p shifts of Al, Si, P and S were on average 6 to 7% larger than all-electron PySCF's, by up to 0.6 eV, and some metals' were off by as large a share or more. A small shift whose initial- and final-state parts nearly cancel can be off by a larger one. A member with unlike atoms of an element gives the sort that its note names. Unless the quantity names an element, that atom can be of another element from one member to the next, as the one that binds comes first. Outside metals each face has its own zero, its vacuum level, so a change of binding energy between faces includes that of their potentials, and spectra wouldn't show it as it stands. Members can differ in their site and coverage, and their own records have the known errors."], "members": [{"member": "bare Ru(0001)", "note": "3d5/2 of Se, bonded to 3 Ru of the surface; its sort is unchecked against measurements", "r²SCAN": 53.86, "RPBE": 53.82, "PBEsol": 53.81}, {"member": "Ru(0001), with a quarter layer of O in hcp hollows (2×2)", "note": "3d5/2 of Se in HSe, bonded to H, and to 3 Ru of the surface; its sort is unchecked against measurements", "r²SCAN": 54.62, "RPBE": 54.54, "PBEsol": 54.49}], "agreement": {"margin": 0.1, "all methods": {"on_each_member's_sign": {"agree": 2, "disagree": 0}, "on_each_pair's_order": {"agree": 1, "disagree": 0}}, "RPBE against r²SCAN": {"on_each_member's_sign": {"agree": 2, "disagree": 0}, "on_each_pair's_order": {"agree": 1, "disagree": 0}, "mean_difference": -0.06, "mean_absolute_difference_as_percent_of_the_mean_size": 0.1, "mean_absolute_difference_in_changes_between_members_as_percent_of_their_mean_size": 5.3}, "PBEsol against r²SCAN": {"on_each_member's_sign": {"agree": 2, "disagree": 0}, "on_each_pair's_order": {"agree": 1, "disagree": 0}, "mean_difference": -0.09, "mean_absolute_difference_as_percent_of_the_mean_size": 0.2, "mean_absolute_difference_in_changes_between_members_as_percent_of_their_mean_size": 10.5}}}, {"quantity": "shift from free H2Se's Se bonded to 2 H, in eV", "methods_and_checks": ["Plane-wave PAW DFT in VASP 6.6.1, as the difference of total energies with and without a core hole, corrected on a surface for the hole's periodic images. Each functional takes the same structure, which r²SCAN+rVV10 in our DFT code relaxed, mostly from a learned potential's proposal. Each element's binding energies are tied to one measured line, so the functionals' agreement on their size shows little, and it's their changes between members that test them. The runs have a frozen core, and on our test molecules r²SCAN's 2p shifts of Al, Si, P and S were on average 6 to 7% larger than all-electron PySCF's, by up to 0.6 eV, and some metals' were off by as large a share or more. A small shift whose initial- and final-state parts nearly cancel can be off by a larger one. A member with unlike atoms of an element gives the sort that its note names. Unless the quantity names an element, that atom can be of another element from one member to the next, as the one that binds comes first. Outside metals each face has its own zero, its vacuum level, so a change of binding energy between faces includes that of their potentials, and spectra wouldn't show it as it stands. Members can differ in their site and coverage, and their own records have the known errors."], "members": [{"member": "bare Ru(0001)", "note": "3d5/2 of Se, bonded to 3 Ru of the surface; counted from free H2Se's Se bonded to 2 H; its sort is unchecked against measurements", "r²SCAN": -3.56, "RPBE": -3.58, "PBEsol": -3.23}, {"member": "Ru(0001), with a quarter layer of O in hcp hollows (2×2)", "note": "3d5/2 of Se in HSe, bonded to H, and to 3 Ru of the surface; counted from free H2Se's Se bonded to 2 H; its sort is unchecked against measurements", "r²SCAN": -2.64, "RPBE": -2.71, "PBEsol": -2.42}], "agreement": {"margin": 0.1, "all methods": {"on_each_member's_sign": {"agree": 2, "disagree": 0}, "on_each_pair's_order": {"agree": 1, "disagree": 0}}, "RPBE against r²SCAN": {"on_each_member's_sign": {"agree": 2, "disagree": 0}, "on_each_pair's_order": {"agree": 1, "disagree": 0}, "mean_difference": -0.045, "mean_absolute_difference_as_percent_of_the_mean_size": 1.5, "mean_absolute_difference_in_changes_between_members_as_percent_of_their_mean_size": 5.4}, "PBEsol against r²SCAN": {"on_each_member's_sign": {"agree": 2, "disagree": 0}, "on_each_pair's_order": {"agree": 1, "disagree": 0}, "mean_difference": 0.275, "mean_absolute_difference_as_percent_of_the_mean_size": 8.9, "mean_absolute_difference_in_changes_between_members_as_percent_of_their_mean_size": 12.0}}}, {"quantity": "shift from the substrate's own line, of a surface atom that the species has changed, in eV", "methods_and_checks": ["Plane-wave PAW DFT in VASP 6.6.1, as the difference of total energies with and without a core hole, corrected on a surface for the hole's periodic images. Each functional takes the same structure, which r²SCAN+rVV10 in our DFT code relaxed, mostly from a learned potential's proposal. Each element's binding energies are tied to one measured line, so the functionals' agreement on their size shows little, and it's their changes between members that test them. The runs have a frozen core, and on our test molecules r²SCAN's 2p shifts of Al, Si, P and S were on average 6 to 7% larger than all-electron PySCF's, by up to 0.6 eV, and some metals' were off by as large a share or more. A small shift whose initial- and final-state parts nearly cancel can be off by a larger one. A member with unlike atoms of an element gives the sort that its note names. Unless the quantity names an element, that atom can be of another element from one member to the next, as the one that binds comes first. Outside metals each face has its own zero, its vacuum level, so a change of binding energy between faces includes that of their potentials, and spectra wouldn't show it as it stands. Members can differ in their site and coverage, and their own records have the known errors."], "members": [{"member": "bare Ru(0001)", "note": "3d5/2 of surface Ru bonded to 9 Ru, and to Se of the species; its sort is unchecked against measurements", "r²SCAN": -0.28, "RPBE": -0.28, "PBEsol": -0.27}, {"member": "Ru(0001), with a quarter layer of O in hcp hollows (2×2)", "note": "3d5/2 of surface Ru bonded to H and 9 Ru, and to Se of the species; its sort is unchecked against measurements", "r²SCAN": -0.35, "RPBE": -0.32, "PBEsol": -0.32}], "agreement": {"margin": 0.1, "all methods": {"on_each_member's_sign": {"agree": 2, "disagree": 0}, "on_each_pair's_order": {"agree": 0, "disagree": 0, "too_close_to_tell": 1}}, "RPBE against r²SCAN": {"on_each_member's_sign": {"agree": 2, "disagree": 0}, "on_each_pair's_order": {"agree": 0, "disagree": 0, "too_close_to_tell": 1}, "mean_difference": 0.015, "mean_absolute_difference_as_percent_of_the_mean_size": 4.8, "mean_absolute_difference_in_changes_between_members_as_percent_of_their_mean_size": null}, "PBEsol against r²SCAN": {"on_each_member's_sign": {"agree": 2, "disagree": 0}, "on_each_pair's_order": {"agree": 0, "disagree": 0, "too_close_to_tell": 1}, "mean_difference": 0.02, "mean_absolute_difference_as_percent_of_the_mean_size": 6.3, "mean_absolute_difference_in_changes_between_members_as_percent_of_their_mean_size": null}}}]}